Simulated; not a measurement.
{"formula": "Na3MgHP2O8", "space_group": "P-1", "property": "refractive index and optical absorption", "method": {"name": "r²SCAN by independent particles, moved to HSE06's gap, without excitons, local fields, phonons or spin–orbit coupling", "program": "dft", "known_error": "In our tests on 54 crystals with direct gaps over 1.2 eV, it missed the refractive index measured below the gap by 3% on average, while Abbe numbers were about a quarter too high, and absorption near the edge was often only half the measured."}, "notes": ["The onsets share the error of HSE06's gap. In our tests on 19 crystals other than halides to which it gave over 6 eV, HSE06 missed the measured gap, mostly an edge of absorption, by 0.65 eV on average, and was usually too narrow.", "The remaining notes are on the crystal's structure and ground state.", "The gap in r²SCAN is typically 20 to 30% too narrow, by our tests."], "structure": {"cell": {"a": 5.148, "b": 5.196, "c": 6.806, "alpha": 90.42, "beta": 91.74, "gamma": 117.17}, "sites": [["Na", "1a", 0, 0, 0], ["Na", "2i", 0.3375, 0.7029, 0.713], ["Mg", "1b", 0, 0, 0.5], ["H", "1c", 0, 0.5, 0], ["P", "2i", 0.3384, 0.6451, 0.2568], ["O", "2i", 0.2114, 0.3177, 0.2887], ["O", "2i", 0.2146, 0.783, 0.4006], ["O", "2i", 0.2414, 0.6863, 0.0428], ["O", "2i", 0.3269, 0.2078, 0.7275]], "relaxed_in": "r²SCAN", "starting_structure": "a measured one from the Crystallography Open Database"}, "values": {"refractive_index_at_long_wavelengths": 1.56, "electronic_permittivity": 2.42, "refractive_index_at_589_nm": 1.57, "refractive_index_at_589_nm_by_polarisation": {"at 30° from c": 1.55, "at 35° from b": 1.56, "at 47° from a": 1.59}, "birefringence_at_long_wavelengths": 0.041, "birefringence_at_589_nm": 0.042, "abbe_number": 84, "onset_of_direct_absorption_at_1_per_μm_eV": 8.22, "onset_above_band_gap_eV": 1.28, "onset_of_direct_absorption_at_10_per_μm_eV": 8.72, "direct_absorption_at_589_nm_per_μm": 0, "efficiency_of_an_ideal_solar_cell_0.5_μm_thick_by_direct_absorption_percent": 0.0}, "ground_state": {"method": "r²SCAN", "program": "dft", "energy_above_hull_meV_per_atom": 0, "magnetic_order": "none"}, "notes_on_the_results": {"notes": ["Every transition is moved up by 1.10 eV, which makes the least direct gap 6.94 eV, as in HSE06. That is also its band gap.", "The transition across r²SCAN's least direct gap, at Γ, is forbidden or nearly so: its Kane energy 2|p|²/m is under 0.01 eV. The first transition at that point whose mean Kane energy is 1 eV or more lies 1.32 eV higher.", "Direct absorption that is under 1 per μm, but can still matter in a thick piece, begins at the least direct gap of 6.94 eV.", "Some polarisation reaches 1 per μm at 8.01 eV, and at 8.43 eV all of them do, a spread of 0.42 eV. The first polarisation lies at 52° from a and the last at 42° from a, 75° apart.", "Up to 14 eV, the mean ε₂, smoothed, has a peak of 3.3 at 11.5 eV."]}, "run_times": {"this_property": ["HSE06 single point with band energies (15 atoms, 48 k-points, bands at 5 k-points): 14 s on 16 vCPUs (AMD EPYC).", "r²SCAN single point with independent-particle optics, 2 runs (15 atoms, 120 k-points): 24 s (1 k-point for the optics, 28 empty bands) and 5.5 min (41 empty bands) on 4 vCPUs (AMD EPYC).", "Together these used 28 vCPU-minutes."]}}